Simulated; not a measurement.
{"formula": "Ba2CaOs3O12", "space_group": "C2", "property": "effective masses", "method": {"name": "r²SCAN without spin–orbit coupling or phonons, as the bare bands' conductivity masses, averaged over each edge's carriers at 300 K", "program": "The DFT code and BoltzTraP2 26.3.1"}, "notes": ["A carrier's mass is the harmonic mean over directions.", "The distance to the next band is the least at one k-point, among the states within 0.1 eV of the edge.", "Spin–orbit coupling on its heavy atoms can change the masses markedly.", "The moments are held in their order, which a real crystal may have lost at 300 K. Another order, even of nearly the same energy, can halve or double a heavy mass.", "The remaining notes are on the crystal's structure and ground state.", "The ground state's band edges weren't searched for again with spin–orbit coupling, so its gap with that may be too wide. The ground state's two gaps alone don't show whether spin–orbit coupling has inverted the bands.", "r²SCAN can choose the wrong magnetic order, or give one to a crystal that really has none."], "caution": "Some of these results are doubtful; see the notes after them.", "structure": {"cell": {"a": 11.748, "b": 7.27, "c": 6.663, "beta": 121.37}, "sites": [["Ba", "4c", 0.111, 0, 0.3742], ["Ca", "2a", 0, 0.4821, 0], ["Os", "2b", 0, 0.5044, 0.5], ["Os", "4c", 0.2459, 0.7524, 0.9973], ["O", "4c", 0.0575, 0.6968, 0.7392], ["O", "4c", 0.0682, 0.3083, 0.7599], ["O", "4c", 0.1486, 0.4736, 0.5078], ["O", "4c", 0.171, 0.9922, 0.9667], ["O", "4c", 0.2022, 0.6674, 0.2036], ["O", "4c", 0.2073, 0.2829, 0.2195]], "relaxed_in": "r²SCAN", "starting_structure": "a calculated one from the Alexandria database"}, "values": {"electron_mass_mₑ": 8.5, "electron_masses_by_direction_mₑ": {"at 27° from [101]": 4.3, "at 8° from [10−1]": 13, "along b": 21}, "electron_density_of_states_mass_mₑ": 7.2, "effective_density_of_conduction_states_at_300_K_per_cm3": 4.9e+20, "distance_to_the_next_conduction_band_of_its_spin_eV": 0.0, "hole_mass_mₑ": 2.8, "hole_masses_by_direction_mₑ": {"at 27° from the normal to the ab plane": 1.6, "along b": 3.4, "at 7° from [10−1]": 8.3}, "hole_density_of_states_mass_mₑ": 4.2, "effective_density_of_valence_states_at_300_K_per_cm3": 2.2e+20, "distance_to_the_next_valence_band_of_its_spin_eV": 0.1}, "ground_state": {"method": "r²SCAN", "program": "dft", "energy_above_hull_meV_per_atom": 25, "magnetic_order": "antiferromagnetic", "kind_of_order_is_decided_in_this_method": false}, "notes_on_the_results": {"notes": ["The gap of these bands, 0.33 eV, is well under HSE06's, 1.37, so their edges may be other states than the real ones, or have other shapes.", "The magnetic cell is twice as large as the crystal's primitive cell. That folds the bands, so the next band can be the same one, brought from another wavevector.", "The remaining notes are on the crystal's structure and ground state.", "The crystal's relaxation began in space group R-3m with 18 atoms in the primitive cell, and didn't keep that symmetry.", "In r²SCAN, a gap as narrow as this crystal's is often half the real one, or less."], "on_the_method": {"known_error": "We have no test on magnets or on bands as narrow as its electrons', whose masses depend strongly on the functional, and whose real carriers often hop as small polarons."}}, "run_times": {"this_property": ["r²SCAN single point with band energies, 5 runs (36 atoms, 216 k-points, spin-polarised): from 3.5 min (bands at 40 k-points) to 13 min (bands at 320 k-points) on 16 vCPUs, summing to 38 min.", "BoltzTraP2, band interpolation and Boltzmann transport (36 atoms, 26 bands, 538 irreducible k-points): 7 s on 4 vCPUs (Intel Xeon).", "Together these used 10 vCPU-hours."]}}